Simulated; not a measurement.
{"formula": "K2MgH4", "space_group": "I4/mmm", "property": "electronic permittivity and Born charges", "method": {"name": "HSE06 perturbation theory, with the ions held, on the structure from r²SCAN", "program": "dft", "known_error": "In our tests of HSE06 on 19 crystals without moments, the electronic permittivity was typically 2% from the measured one, and at worst 35% too low."}, "notes": ["The indices and the reflectance, at normal incidence, hold well below the gap and above the vibrations, and the polarisability is by Clausius and Mossotti's relation. A single permittivity is a mean over directions, and the single index and the reflectance follow from the mean electronic permittivity. The principal indices are listed lowest first, and the birefringence is their spread.", "Tensors have x along a and y in the plane of a and b, and a Born tensor is that of the atom at its site's listed position, with a row for each direction of the field. An element's sites are numbered in the structure's order.", "The structure's stability wasn't tested in HSE06.", "The remaining notes are on the crystal's structure and ground state.", "The gap in r²SCAN is typically 20 to 30% too narrow, by our tests."], "caution": "Some of these results are doubtful; see the notes after them.", "structure": {"cell": {"a": 4.009, "c": 13.529}, "sites": [["K", "4e", 0, 0, 0.3558], ["Mg", "2a", 0, 0, 0], ["H", "4c", 0, 0.5, 0], ["H", "4e", 0, 0, 0.1479]], "relaxed_in": "r²SCAN", "starting_structure": "a measured one, of the deuterated compound, from the Crystallography Open Database"}, "values": {"electronic_permittivity": 2.97, "refractive_index": 1.72, "principal_refractive_indices": [1.704, 1.731, 1.731], "birefringence": 0.027, "reflectance_below_the_gap": 0.07, "electronic_polarisability_Å3_per_formula_unit": 10.3, "electronic_permittivity_tensor": [[3.0, 0, 0], [0, 3.0, 0], [0, 0, 2.9]], "born_charges_e": [{"site": "K", "mean": 0.99}, {"site": "Mg", "mean": 1.78, "tensor": [[1.87, 0, 0], [0, 1.87, 0], [0, 0, 1.6]]}, {"site": "H1", "mean": -0.93, "tensor": [[-0.82, 0, 0], [0, -1.26, 0], [0, 0, -0.71]]}, {"site": "H2", "mean": -0.95, "tensor": [[-0.88, 0, 0], [0, -0.88, 0], [0, 0, -1.08]]}]}, "ground_state": {"method": "r²SCAN", "program": "dft", "energy_above_hull_meV_per_atom": 0, "magnetic_order": "none"}, "notes_on_the_results": {"notes": ["Those differ slightly, which adds to the error of any difference between the runs, and can by itself fail a check.", "The field's first k-mesh was too coarse, so HSE06's response is from a finer one."]}, "run_times": {"this_property": ["HSE06 single point (7 atoms, 32 k-points): 6 s on 16 vCPUs (AMD EPYC).", "HSE06 DFPT permittivity and Born charges with their ground state (7 atoms, 32 k-points): 79 s on 16 vCPUs (AMD EPYC).", "HSE06 DFPT permittivity and Born charges with their ground state (7 atoms, 147 k-points, further k-points of its own for the field's response): 19 s on 16 vCPUs (AMD EPYC).", "Together these used 28 vCPU-minutes."]}}